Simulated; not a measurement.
{"formula": "La3AlVS7", "space_group": "P6_3", "property": "surface energy and band edges", "of": {"face": "(1 0 -1 0)", "termination": "S, with S at 0.52 Å and La at 0.91 Å beneath it as cut"}, "method": {"name": "r²SCAN on a slab, with HSE06 for the band edges that are marked so", "program": "dft", "known_error": "Magnets with a gap are untested, and on ten faces of other crystals ionisation energies were on average 0.8 eV too low in r²SCAN and 0.4 eV off in HSE06, and up to 1.7 and 1.1 too low."}, "notes": ["Those differ slightly, which adds to the error of any difference between the runs, and can by itself fail a check.", "The slab was started in the crystal's magnetic order, and no other was tried at the face.", "The band edges are the crystal's own, and leave out the face's states in the gap.", "The moments are sizes, for each element's outermost atoms, however deep those lie. Each is within a sphere whose radius is about 0.4 of its atom's shortest bond, so a change in that bond at the face changes the value by that alone.", "The cut breaks 12.8 La–S (2.89 to 3.06 Å) bonds per nm², for the two new faces together.", "The slab's atoms weren't shaken in DFT, so any distortion that orders the orbitals at the face may have been missed. In our tests with a U on six faces whose ions have a choice of orbitals, shaking lowered two surface energies, by 12 and 23%.", "The slab is bare and stoichiometric. A learned potential (PET-OMat) chose its cut and starting positions, from which r²SCAN relaxed it, with its middle held. A reconstruction may have been missed.", "The remaining notes are on the crystal's structure and ground state.", "r²SCAN can choose the wrong magnetic order, or give one to a crystal that really has none."], "caution": "The crystal's structure or ground state is in some doubt; see the notes after the results.", "values": {"surface_energy_J_per_m2": 0.81, "ionisation_energy_eV": 4.8, "electron_affinity_eV": 3.24, "ionisation_energy_hse06_eV": 5.51, "electron_affinity_hse06_eV": 2.93, "gap_at_face_eV": 1.36, "empty_surface_states_below_conduction_bottom_eV": 0.19, "tensile_surface_stress_averaged_over_directions_N_per_m": 1.0, "outer_atoms_move_out_from_slab_middle_A": {"S": -0.23}, "moment_within_spheres_of_topmost_atoms_μB": {"V": 2.18}, "their_moment_within_spheres_in_the_crystal_μB": {"V": 2.22}}, "structure": {"cell": {"a": 10.173, "c": 6.148}, "sites": [["La", "6c", 0.144, 0.3753, 0], ["Al", "2b", "1/3", "2/3", 0.4225], ["V", "2a", 0, 0, 0.3128], ["S", "2b", "1/3", "2/3", 0.7837], ["S", "6c", 0.0894, 0.2274, 0.5653], ["S", "6c", 0.1008, 0.5798, 0.2787]], "relaxed_in": "r²SCAN", "starting_structure": "a calculated one from the Materials Project", "slab": {"atoms": 72, "thickness_A": 26.4, "surface_cell": {"a": 6.15, "b": 10.17, "gamma": 90.0}}}, "ground_state": {"method": "r²SCAN", "program": "dft", "energy_above_hull_meV_per_atom": 0, "magnetic_order": "antiferromagnetic"}, "notes_on_the_results": {"notes": ["The remaining notes are on the crystal's structure and ground state.", "Without a U, the gap in r²SCAN of a compound with moments on an open d shell can be several times too narrow."]}, "run_times": {"this_property": ["The learned potential PET-OMat, first guess at the structure, which DFT may not use (24 atoms): 12 s on 4 vCPUs (Intel Xeon).", "The learned potential PET-OMat, screening and relaxations of candidate slabs, 5 runs: from 78 s (at most 96 atoms, 1 face) to 4.8 min (at most 96 atoms, 12 faces) on 16 vCPUs, summing to 11 min.", "r²SCAN relaxation in a fixed cell, 4 runs (spin-polarised, cell with vacuum, 6 steps): from 77 s (48 atoms, 3 k-points) to 2.1 min (72 atoms, 6 k-points) on 16 vCPUs (AMD EPYC), summing to 6.7 min.", "r²SCAN single point, 12 runs (spin-polarised): from 24 s (48 atoms, 2 k-points, cell with vacuum) to 5.2 min (120 atoms, 4 k-points, cell with vacuum) on 16 vCPUs (AMD EPYC), summing to 23 min.", "r²SCAN single point, 2 runs (24 atoms, spin-polarised): 29 s (16 k-points) and 69 s (24 k-points) on 4 vCPUs (AMD EPYC).", "r²SCAN single point (120 atoms, 25 k-points, spin-polarised, cell with vacuum): 32 min on 32 vCPUs (Intel Xeon).", "r²SCAN single point with band energies, 2 runs (72 atoms, 8 k-points, bands at 17 k-points, spin-polarised, cell with vacuum): 4.6 to 5.7 min each on 16 vCPUs (AMD EPYC).", "r²SCAN single point with band energies (24 atoms, 16 k-points, bands at 1 k-point, spin-polarised): 34 s on 4 vCPUs (AMD EPYC).", "HSE06 single point with band energies (24 atoms, 16 k-points, bands at 3 k-points, spin-polarised): 2.1 min on 16 vCPUs (AMD EPYC).", "HSE06 single point, 2 runs (48 atoms, spin-polarised, cell with vacuum): 32 min (2 k-points) and 58 min (4 k-points) on 16 vCPUs (AMD EPYC).", "r²SCAN single point (72 atoms, 4 k-points, spin-polarised, cell with vacuum): 2.9 min on 16 vCPUs (AMD EPYC).", "Together these used 56 vCPU-hours.", "These runs were for 4 cuts of its faces together."]}}